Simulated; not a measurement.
{"formula": "Y2NiCoO6", "space_group": "R-3", "property": "band gap", "method": {"name": "HSE06, without phonons or spin–orbit coupling", "program": "dft", "known_error": "In our tests on 44 magnetic insulators of 3d metals, HSE06 missed the measured gap, mostly an edge of absorption, by 0.7 eV on average, and was usually too wide."}, "notes": ["The least direct gap is taken within one spin.", "HSE06's band edges were sought on its k-mesh, at points where the ground state's bands lie at or near their edges, and where its own levels pointed to a narrower gap. So a place that symmetry doesn't fix is usually taken from those bands, and is only rough.", "Coordinates of k are in the reciprocal axes of the conventional cell.", "The remaining notes are on the crystal's structure and ground state.", "r²SCAN+U can choose the wrong magnetic order, or give one to a crystal that really has none."], "values": {"band_gap_eV": 1.75, "gap_type": "indirect", "valence_top_at": "zone-boundary point k = (0.5, 0, 0.5)", "conduction_bottom_at": "near k = (0.01, 0.36, 0.86)", "least_direct_gap_eV": 2.06, "least_direct_gap_at": "zone-boundary point k = (0.5, 0, 0.5)", "sizes_of_the_largest_moments_within_atomic_spheres_μB": {"Ni": 1.61, "Co": 1.25}}, "structure": {"cell": {"a": 5.409, "c": 12.546}, "sites": [["Y", "6c", 0, 0, 0.2544], ["Ni", "3a", 0, 0, 0], ["Co", "3b", 0, 0, 0.5], ["O", "18f", 0.0165, 0.4194, 0.2505]], "relaxed_in": "r²SCAN+U (U = 2.4 eV on Ni and 2.3 eV on Co)", "starting_structure": "a calculated one from the Alexandria database"}, "ground_state": {"method": "r²SCAN+U", "program": "dft", "energy_above_hull_meV_per_atom": 49, "band_gap_eV": 0.93, "magnetic_order": "ferromagnetic"}, "notes_on_the_results": {"notes": ["Both edges belong to the majority spin.", "The remaining notes are on the crystal's structure and ground state.", "The crystal's relaxation began in space group P-1 with 10 atoms in the primitive cell, and ended within 0.03 Å of the higher symmetry of space group R-3.", "The crystal lies 49 meV per atom above another structure of this formula, one built by analogy with a form of Sm₂NiCoO₆, in space group P2_1/c."]}, "run_times": {"this_property": ["HSE06 single point with band energies (10 atoms, 4×4×4 k-mesh, bands at 4 k-points, spin-polarised): 33 s on 16 vCPUs (AMD EPYC)."]}}